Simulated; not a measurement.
{"formula": "ZnSeO3", "space_group": "P2_1/c", "property": "lattice thermal conductivity", "of": {"temperature_K": 600}, "method": {"name": "the phonons' Boltzmann equation with three-phonon, four-phonon and isotope scattering, and wave-like tunnelling between branches, on forces from r²SCAN", "program": "The DFT code, phono3py 4.13 and FourPhonon 1.3, with our own scripts for the force constants", "known_error": "In our test of r²SCAN near 300 K on 7 crystals with such strongly damped phonons, it was typically a factor of 1.4 from the measured value, and mostly too low."}, "notes": ["The crystal is taken as perfectly ordered, and any mixing of its elements on one kind of site, as in a solid solution, would usually lower the conductivity, and greatly if their masses differ widely.", "The conductivity is a mean over directions, for the perfect lattice as it is at 0 K, whether or not that survives to this temperature.", "The force constants were fitted to the forces in 70 randomly displaced supercells, with Born charges found by perturbation theory with r²SCAN.", "The strongest bonds set the cubic forces' share, which says little of a loosely held atom.", "The carriers' medians are weighted by the heat that each mode carries, and that of the free path needn't be the product of the other two. These medians follow whichever modes still carry the heat, so more scattering can raise them.", "The carriers' speed along a direction is only its part that way, and the figures that name no direction are of the mean.", "Branches are counted from the lowest at each wavevector.", "The phonons' mesh has 315 wavevectors, and a listed mode's share of the heat is that of all its equivalent wavevectors together. The modes nearest Γ also stand for the longer waves that the mesh misses, so their shares, and those of the lowest frequencies, depend on the mesh. The four-phonon rates are sampled at random, so the lifetime and share of a mode that is scattered mostly that way can be far off.", "Tunnelling between branches is in the conductivity, and is left out of the shares of the heat and of the medians.", "An element's sites are numbered in the order in which the structure lists them.", "Wavevectors q are in the reciprocal axes of the conventional cell.", "The remaining notes are on the crystal's structure and ground state.", "The gap in r²SCAN is typically 20 to 30% too narrow, by our tests."], "caution": "Some of these results are doubtful; see the notes after them.", "values": {"conductivity_W_per_m_K": 1.6, "conductivity_by_axis_W_per_m_K": {"a": 1.6, "b": 1.4, "c": 1.5}, "principal_conductivities_W_per_m_K": [1.1, 1.4, 2.5], "isotopically_pure_conductivity_W_per_m_K": 1.6, "conductivity_in_100_nm_grains_W_per_m_K": 1.4, "conductivity_by_axis_within_one_100_nm_grain_W_per_m_K": {"a": 1.4, "b": 1.2, "c": 1.3}, "frequency_below_which_heat_is_carried_in_100_nm_grains_cm-1": {"50%": 48, "90%": 267}, "percent_of_heat_by_the_lowest_three_branches_in_100_nm_grains": 65, "lattice_thermal_diffusivity_mm2_per_s": 0.61, "isochoric_heat_capacity_MJ_per_m3_K": 2.68, "heat_carriers": {"median_free_path_nm": 10, "median_speed_km_per_s": 2.1, "median_lifetime_ps": 4.1, "percent_of_heat_capacity_that_carries_half_the_heat": 0.76}, "heat_carriers_along_the_best_direction": {"median_speed_km_per_s": 1.8, "median_lifetime_ps": 3.9, "percent_of_heat_capacity_that_carries_half_the_heat": 0.67}, "heat_carriers_along_the_worst_direction": {"median_speed_km_per_s": 1.3, "median_lifetime_ps": 5.8, "percent_of_heat_capacity_that_carries_half_the_heat": 0.33}, "frequency_below_which_heat_is_carried_cm-1": {"50%": 42, "90%": 207}, "percent_of_heat_by_frequency_cm-1": {"0 to 100": 82, "100 to 200": 8, "200 to 300": 2, "300 to 400": 1, "400 to 500": 1, "500 to 600": 0, "600 to 700": 2, "over 700": 3}, "percent_of_heat_by_branch": {"1": 23, "2": 29, "3": 19, "4": 3, "5": 3, "6": 1, "7 to 60": 21}, "modes_that_carry_the_most_heat": [{"branch": 2, "at": "q = (0, 1/5, 0)", "equivalent_wavevectors": 2, "frequency_cm-1": 18, "speed_km_per_s": 2.6, "lifetime_ps": 36, "percent_of_heat": 3.1}, {"branch": 3, "at": "q = (0, 1/5, 0)", "equivalent_wavevectors": 2, "frequency_cm-1": 26, "speed_km_per_s": 3.4, "lifetime_ps": 20, "percent_of_heat": 3.0}, {"branch": 3, "at": "q = (1/9, 0, 0)", "equivalent_wavevectors": 2, "frequency_cm-1": 40, "speed_km_per_s": 5.3, "lifetime_ps": 7.2, "percent_of_heat": 2.8}, {"branch": 2, "at": "q = (1/9, 0, 0)", "equivalent_wavevectors": 2, "frequency_cm-1": 20, "speed_km_per_s": 2.7, "lifetime_ps": 27, "percent_of_heat": 2.8}, {"branch": 2, "at": "q = (0, 0, 1/7)", "equivalent_wavevectors": 2, "frequency_cm-1": 22, "speed_km_per_s": 2.6, "lifetime_ps": 25, "percent_of_heat": 2.7}, {"branch": 2, "at": "q = (1/9, 0, −1/7)", "equivalent_wavevectors": 2, "frequency_cm-1": 21, "speed_km_per_s": 2.5, "lifetime_ps": 24, "percent_of_heat": 2.4}, {"branch": 1, "at": "q = (0, 0, 1/7)", "equivalent_wavevectors": 2, "frequency_cm-1": 20, "speed_km_per_s": 2.5, "lifetime_ps": 23, "percent_of_heat": 2.3}, {"branch": 2, "at": "q = (1/9, 1/5, −1/7)", "equivalent_wavevectors": 4, "frequency_cm-1": 28, "speed_km_per_s": 2.5, "lifetime_ps": 14, "percent_of_heat": 2.2}], "heat_capacity_weighted_anharmonic_linewidth_percent_of_frequency": 7.5, "cubic_forces_at_classical_thermal_displacements_percent_of_harmonic": 23, "four_phonon_percent_of_heat_carrying_phonons_scattering": 25, "tunnelling_percent_of_conductivity": 29}, "structure": {"cell": {"a": 5.157, "b": 9.843, "c": 5.875, "beta": 107.19}, "sites": [["Zn", "4e", 0.2222, 0.1845, 0.3388], ["Se", "4e", 0.2943, 0.604, 0.6379], ["O", "4e", 0.0128, 0.7031, 0.5219], ["O", "4e", 0.2048, 0.5139, 0.8459], ["O", "4e", 0.4809, 0.2195, 0.6885]], "relaxed_in": "r²SCAN", "starting_structure": "a guess, made by putting other elements into another crystal's structure, and relaxing or resizing it with learned potentials"}, "ground_state": {"method": "r²SCAN", "program": "dft", "energy_above_hull_meV_per_atom": 17, "magnetic_order": "none"}, "notes_on_the_results": {"notes": ["The direction of the lowest principal value lies 33° from c.", "The conductivity would be 26% higher without four-phonon scattering, and unchanged in the relaxation-time approximation.", "Our own correction for the longest sound waves, which phono3py's mesh samples poorly, gives 11% of the conductivity.", "The grains' walls are taken to scatter every phonon. The conductivity in grains includes 0.48 W/(m K) of tunnelling, which was calculated again with the walls' scattering added to the modes' widths. The values by axis within one grain include tunnelling.", "Tunnelling isn't calculated again for the mean values without four-phonon scattering and with one isotope of each element, but is held at 0.48 W/(m K).", "By the fitted force constants, the lowest optical mode at Γ is 57 cm⁻¹, moving the atoms mostly along a, with 44% of its kinetic energy on Zn, 29% on O (16% on O1 and 12% on O3) and 28% on Se; and the lowest mode of the waves that double the cell, at q = (0, 1/2, 0), is 32 cm⁻¹, with 40% of its kinetic energy on Zn, 34% on Se and 26% on O. Under 40 cm⁻¹ the fit can be off by tens of cm⁻¹, and can hide a weak instability. A mode can be low because its atoms are heavy, so these shares needn't show which atom is held most loosely.", "At 600 K its phonons are strongly damped. Heat then also shifts their frequencies, which is left out, and can change the value by a third or more.", "A separate calculation of its harmonic spectrum, by frozen waves, found no imaginary mode at its own wavevectors.", "The remaining notes are on the crystal's structure and ground state.", "The crystal's relaxation moved far from the starting structure.", "The crystal lies 17 meV per atom above another structure of this formula, a measured one (COD 9017370) in space group Pbca."]}, "run_times": {"this_property": ["Drawing of randomly displaced supercells: 2 s on 4 vCPUs (AMD EPYC).", "r²SCAN single point, 68 runs: from 5 s (60 atoms, 6 k-points) to 64 s (100 atoms, 6 k-points) on 16 vCPUs, summing to 21 min.", "r²SCAN single point, 6 runs (60 atoms, 4 k-points): 34 to 38 s each on 4 vCPUs (Intel Xeon), summing to 3.7 min.", "r²SCAN DFPT permittivity and Born charges with their ground state (20 atoms, 40 k-points, further k-points of its own for the field's response): 12 s on 16 vCPUs (AMD EPYC).", "phono3py and FourPhonon, phonon Boltzmann transport with three-phonon scattering and randomly sampled four-phonon processes, after a fit of force constants to given forces (20 atoms, 315 three-phonon q-points): 5.5 min on 16 vCPUs (AMD EPYC).", "Together these used 7.4 vCPU-hours."]}}